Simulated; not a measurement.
{"formula": "PbSeBr6", "space_group": "R-3", "property": "refractive index and optical absorption", "method": {"name": "r²SCAN with spin–orbit coupling, by independent particles, with the shift that would give HSE06's gap without the coupling, and without excitons, local fields or phonons", "program": "dft", "known_error": "In our tests it missed 15 measured gaps of compounds of Tl, Pb or Bi by 0.4 eV on average, mostly too low, and eight refractive indices were 4% too high."}, "notes": ["Each transition is smeared by 0.1 eV, which limits how well an onset is placed.", "In our tests on five halides of Tl or Pb, HSE06's gap with the coupling was 0.4 to 1.0 eV narrower than the measured one.", "The remaining notes are on the crystal's structure and ground state.", "Without spin–orbit coupling, the gap in r²SCAN+rVV10 of a compound of Pb, Bi or Po can be far wider than the real one, as it is in PbTe and Bi₂Te₃.", "With spin–orbit coupling a gap in r²SCAN+rVV10 is usually too narrow, so it needn't be nearer the real one than the gap without."], "caution": "Some of these results are doubtful; see the notes after them.", "structure": {"cell": {"a": 6.749, "c": 18.904}, "sites": [["Pb", "3a", 0, 0, 0], ["Se", "3b", 0, 0, 0.5], ["Br", "18f", -0.0004, 0.3727, 0.089]], "relaxed_in": "r²SCAN+rVV10", "starting_structure": "a calculated one from the Alexandria database"}, "values": {"refractive_index_at_long_wavelengths": 2.79, "electronic_permittivity": 7.8, "refractive_index_at_589_nm": 3.62, "refractive_index_at_589_nm_by_polarisation": {"across c": 3.66, "along c": 3.54}, "birefringence_at_long_wavelengths": 0.025, "birefringence_at_589_nm": 0.115, "abbe_number": null, "onset_of_direct_absorption_at_1_per_μm_eV": 1.67, "onset_above_band_gap_eV": 0.12, "onset_of_direct_absorption_at_10_per_μm_eV": 2.18, "direct_absorption_at_589_nm_per_μm": 6.7, "efficiency_of_an_ideal_solar_cell_0.5_μm_thick_by_direct_absorption_percent": 26.6}, "ground_state": {"method": "r²SCAN+rVV10", "program": "dft", "energy_above_hull_meV_per_atom": 70, "magnetic_order": "none"}, "notes_on_the_results": {"notes": ["Every transition is moved up by 0.41 eV, which without the coupling would make the least direct gap 1.91 eV, as in HSE06. The coupling narrows r²SCAN's least direct gap by 0.33 eV, to 1.17 eV, which the shift makes 1.58 eV. It narrows r²SCAN's band gap by 0.19 eV, and the same change turns the 1.74 eV in HSE06 into 1.55 eV.", "The polarisations' onsets lie close together: their spread, from where one reaches 1 per μm to where all do, is 0.01 eV.", "Up to 9 eV, the mean ε₂, smoothed by 0.1 eV, has peaks of 12 at 3.5 eV and 3.7 at 6.0 eV.", "Light of 589 nm lies above the direct gap, so the index there is the real part of a complex one, which we haven't tested and which can change fast with the wavelength. The mean index rises by 0.2629 from 656 to 486 nm, for an Abbe number of 10.0, which doesn't count, since the crystal absorbs at or near those wavelengths.", "Sunlight (AM1.5G) offers 27.2 mA/cm² above the band gap of 1.55 eV, of which a film 500 nm thick on a mirror, with no reflection at its front, absorbs 23.1. With only the radiative loss of a perfect absorber with that gap, a film's efficiency would be 26.6%.", "Without the coupling, by the same functional and shift, absorption would reach 1 per μm at 1.94 eV, which is 0.20 eV above its band gap of 1.74 eV; at 589 nm the absorption would be 3.8 per μm and the index 3.41; a film's efficiency would be 20.9%."]}, "run_times": {"this_property": ["r²SCAN single point, 2 runs (8 atoms): 7 s (50 k-points) and 13 s (196 k-points) on 4 vCPUs (Intel Xeon).", "r²SCAN single point with band energies, 2 runs (8 atoms, 50 k-points): 9 s (bands at 10 k-points) and 12 s (bands at 41 k-points) on 4 vCPUs (Intel Xeon).", "HSE06 single point with band energies (8 atoms, 4×4×4 k-mesh, bands at 1 k-point): 13 s on 16 vCPUs (Intel Xeon).", "r²SCAN+SOC single point with band energies (8 atoms, 50 k-points, with a search for the band edges over many further k-points): 14 s on 16 vCPUs (Intel Xeon).", "r²SCAN+SOC single point with independent-particle optics (8 atoms, 98 k-points, 2,646-point k-mesh for the optics, 160 bands): 7.4 min on 16 vCPUs (Intel Xeon).", "r²SCAN single point with independent-particle optics (8 atoms, 98 k-points, 2,646-point k-mesh for the optics, 80 bands): 40 s on 16 vCPUs (Intel Xeon).", "r²SCAN single point with independent-particle optics (8 atoms, 81 k-points, 80 bands, k·p interpolation between the k-points): 46 s on 4 vCPUs (Intel Xeon).", "Together these used 2.4 vCPU-hours."]}}